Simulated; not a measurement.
{"formula": "DyCu3Mn4O12", "space_group": "Im-3", "property": "magnetic ground state among collinear orders", "method": {"name": "r²SCAN+U (U = 3 eV on Cu and 1.7 eV on Mn)", "program": "our DFT code", "known_error": "On oxides and halides with a U in our tests, it told rightly whether a magnet has a net moment or is an antiferromagnet in 158 of 184, missed measured ordered moments by 0.3 μB on average, and gave an order to 10 of 11 that really have none. Its competing phases and elements may have used one too. Put on one zero, their energies agreed within 0.13 meV per atom in nine of ten, but about one magnetic run in fifty ended in another state."}, "notes": ["The moments are spins alone, and a site's is that within a sphere whose radius is about 0.4 of its atom's shortest bond.", "The polarisation is averaged over about 0.1 eV.", "Dy is calculated as trivalent, with its 4f electrons held in the core, so their moment and levels are left out. Its PAW file is pslibrary's, regenerated with an added f projector that was set by agreement with VASP."], "caution": "Some of these results are doubtful; see the notes after them.", "values": {"magnetic_order_without_4f_moments": "ferrimagnetic", "kind_of_order_is_decided_in_this_method": true, "net_moment_without_4f_moments_μB_per_formula_unit": 10.0, "magnetisation_without_4f_moments_T": 0.61, "site_moments_without_4f_moments_μB": {"Cu": -0.67, "Mn": 2.87, "O": -0.09}, "spin_polarisation_at_fermi_level_percent_without_4f_moments": 100, "whole_band_gap_of_the_insulating_spin_eV": 2.46, "list_of_orders": [{"order": "the ground state's order (spins opposed in all of the Cu–Mn pairs at 3.15 Å and none of the Mn–Mn pairs at 3.64 Å)", "energy_meV_per_magnetic_atom": -50}, {"order": "spins opposed in 2/3 of the Cu–Mn pairs at 3.15 Å and none of the Mn–Mn pairs at 3.64 Å", "energy_meV_per_magnetic_atom": -33}, {"order": "spins opposed in 1/3 of the Cu–Mn pairs at 3.15 Å and none of the Mn–Mn pairs at 3.64 Å", "energy_meV_per_magnetic_atom": -16.0}, {"order": "parallel spins", "energy_meV_per_magnetic_atom": 0}, {"order": "spins opposed in half of the Cu–Mn pairs at 3.15 Å and all of the Mn–Mn pairs at 3.64 Å", "energy_meV_per_magnetic_atom": 53}]}, "structure": {"cell": {"a": 7.256}, "sites": [["Dy", "2a", 0, 0, 0], ["Cu", "6b", 0, 0.5, 0.5], ["Mn", "8c", 0.25, 0.25, 0.25], ["O", "24g", 0, 0.178, 0.297]], "relaxed_in": "r²SCAN+U (U = 3 eV on Cu and 1.7 eV on Mn)", "starting_structure": "a calculated one from the Materials Project"}, "ground_state": {"method": "r²SCAN+U", "program": "our DFT code", "energy_above_hull_meV_per_atom": 4}, "notes_on_the_results": {"notes": ["By their coarse meshes of k-points, the list's energies can be several meV off.", "Spins are opposed in all of the Cu–Mn pairs at 3.14 Å and in none of the Cu–Cu pairs at 3.63 Å. The pairs that O bridges at over 140° are Mn–O–Mn at 3.63 Å (142°), all parallel.", "This is the lowest state found from 15 collinear starts. The list's distances and energies, per Cu or Mn atom, are from rougher runs with fewer k-points, on the structure relaxed from parallel spins. With the two compared states relaxed and with the full k-points, this state lies 51 meV per Cu or Mn atom below parallel spins. The list leaves out further states, from −13.4 up.", "The electrons with a U may settle in several states, and this is the lowest that a search found in this cell.", "The ground state's Fermi level lies about 0.6 eV above a gap of about 0.4 eV, with 1 electron between them for every 20 atoms. It is a half-metal, with its gap in the minority spin.", "The crystal comes out as a metal with its U, which suits insulators: a U favours moments, and an order of charges or orbitals that would open a gap can be missed."]}}